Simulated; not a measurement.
{"formula": "Cu6CoO8", "space_group": "Fm-3m", "property": "Bader charges", "method": {"name": "r²SCAN+U (U = 3 eV on Cu and 2.3 eV on Co), with Bader's analysis of the density", "program": "our DFT code", "known_error": "In our tests on over 100 crystals, our DFT code's and VASP's mean charges of an element differed by 0.01 e in the median, and by about 0.3 e at most, in perchlorates, where our DFT code's match a calculation with all the electrons."}, "notes": ["A Bader charge is not an oxidation state: in a salt it's usually smaller, and in an alloy it also counts how the atoms share the space.", "Our own script averages the atoms' charges, and gives any maximum of the density on a bond between two like atoms of a non-metal or metalloid to those atoms.", "Electrons between the atoms, as in an electride, count as an atom's unless the density has a maximum there.", "The remaining notes are on the crystal's structure and ground state.", "r²SCAN+U can choose the wrong magnetic order, or give one to a crystal that really has none."], "caution": "The crystal's structure or ground state is in some doubt; see the notes after the results.", "structure": {"cell": {"a": 9.028}, "sites": [["Cu", "24d", 0, 0.25, 0.25], ["Co", "4a", 0, 0, 0], ["O", "32f", 0.1403, 0.1403, 0.1403]], "relaxed_in": "r²SCAN+U (U = 3 eV on Cu and 2.3 eV on Co)", "starting_structure": "a calculated one, made by putting other elements into a structure from the Materials Project or the Crystallography Open Database and relaxing it with the learned potential PET-OMat"}, "values": {"mean_charges_e": {"Cu": 1.14, "Co": 1.45, "O": -1.04}, "mean_basin_volumes_Å3": {"Cu": 13.5, "Co": 8.9, "O": 11.2}}, "ground_state": {"method": "r²SCAN+U", "program": "our DFT code", "energy_above_hull_meV_per_atom": 90, "magnetic_order": "ferrimagnetic", "kind_of_order_is_decided_in_this_method": false}, "notes_on_the_results": {"notes": ["The basins leave out 2% of the cell, where the density is under 0.001 electrons per bohr³.", "The remaining notes are on the crystal's structure and ground state.", "The magnetic order is undecided, since the lowest states are too close to rank with confidence.", "The Co ions lie on a symmetry axis and, by a rough count from the net moment, may have their d level partly filled. Uniform strains that split it led to no clearly lower state, but no run started from a Jahn–Teller distortion that alternates from ion to ion. So r²SCAN+U could have missed a gap that needs such a distortion, or an order of the orbitals or charges.", "The crystal comes out as a metal with its U, which suits insulators: a U favours moments, and an order of charges or orbitals that would open a gap can be missed."]}, "run_times": {"this_property": ["Our DFT code, r²SCAN+U single point with Bader charges (15 atoms, 8×8×8 k-mesh, spin-polarised): 1.8 min on 4 vCPUs (Intel Xeon)."]}}